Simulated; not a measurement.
{"title": "A matched pair for the selective deposition of Ru: Ru(EtCp)₂, with Si(nPr)(OMe)₃ as the inhibitor, on Mo(110) and on SiOCH", "precursor": "Ru(EtCp)₂ [bis(ethylcyclopentadienyl)ruthenium]", "inhibitor": "Si(nPr)(OMe)₃ [trimethoxy(propyl)silane]", "co-reactant": "H₂ [hydrogen]", "series": ["Selective deposition: Ru(EtCp)₂ [bis(ethylcyclopentadienyl)ruthenium], after Si(nPr)(OMe)₃ [trimethoxy(propyl)silane], on two surfaces. The first is each member in turn, and the second is methylated amorphous SiO₂ (a model of SiOCH), with 2.8 Si–CH₃ and 1.4 OH per nm²", "Selective deposition: Ru(EtCp)₂ [bis(ethylcyclopentadienyl)ruthenium], after each inhibitor, on two surfaces. The first is bare Mo(110), and the second is methylated amorphous SiO₂ (a model of SiOCH), with 2.8 Si–CH₃ and 1.4 OH per nm²"], "method": "Plane-wave PAW DFT, on periodic slabs. Learned potentials quenched any glass and proposed the poses and paths, and r²SCAN+rVV10 refined the lowest, so it gives the structures, bond lengths and charges. The other functionals' energies are single points on those structures, with hybrids only where the slab has a gap. A lower pose or path may exist, and only a few sorts of first reaction were searched. On a layer those were up to three sorts at what is left of the surface, and one attack on the inhibitor.", "known_errors": "Such calculations failed our test of whether they predict a measured selectivity. A kinetic rule, which we fixed beforehand, turned their energies into a call of growth on one surface, on the other, or with no selectivity. It was right for 22 of 50 published cases (44%), where always saying “no selectivity” is right for 25. Of the 25 selective cases it got 6 and had 3 backwards, and it called 9 of the other 25 selective. Where all the functionals agreed it was right for 19 of 38. On 24 further cases it got 11, as does that same guess. This tests the slabs, the energies and that rule together, and says nothing of any one energy's accuracy. The simpler comparisons of rates that are given here weren't tested themselves, and neither they nor the methods' agreement should be read as a forecast of whether or where a film grows. Each surface is one small, ideal patch, which is taken to stay as it is. A rate is that of the most reactive site that was found, however scarce, so a face with few such sites can seem as reactive as one with many. Steps, grain boundaries, dirt, later reactions, the precursor's decomposition in the gas and the growth of nuclei are left out, so a ratio of first steps' rates isn't a film's selectivity. This method's transition states missed our check against measurements: r²SCAN+rVV10 put 18 of 19, mostly of small molecules on silicon and metals, lower against the gas than experiments do, and was off by 0.38 eV on average (76% of their mean size, or 3.7 decades in a rate at 250 °C), and rev-vdW-DF2 by 0.30 eV (59%). A second check judged r²SCAN+rVV10's mean errors by pass marks that we fixed beforehand. Its measurements are mostly of small molecules, and its desorptions mostly of weakly bound ones, near 200 K. The 55 free-energy barriers to desorption from metals were 22% off, mostly too high, which passes, but is no better than guessing one value for all (rev-vdW-DF2 was 30% off, mostly too low, and misses). Without Au and Ag r²SCAN+rVV10's error is 32%, which would miss. The 31 on bare oxides and graphite were 18% off, which passes (rev-vdW-DF2 was 29% off, and misses). The 20 prefactors of desorption were 1.5 decades off, mostly too high, which only just passes, but is no better than guessing one value for all. The 16 free-energy barriers to a first reaction on metals were 26% off, mostly too low, which misses (rev-vdW-DF2 was 26% off, mostly too low, and misses). The 14 free-energy barriers to a layer's decomposition on metals were 51% off, mostly too high, which misses, and is no better than guessing one value for all (rev-vdW-DF2 was 50% off, and misses). The worst was four times too high, in a perfect layer that left its fragments no free site, and 3 more layers gave no value. The 10 chances that a precursor reacts at a collision were 4.2 decades off, too high in 8, which misses, and is no better than guessing one value for all (rev-vdW-DF2 was 4.0 decades off, too high in 8, and misses). About half of those references are our estimates from the dose that saturates a face, whereas the calculation is for its best site. The 12 chances that H₂ or CH₄ reacts at a collision with a metal were 1.6 decades off, too high in 12, which passes (rev-vdW-DF2 was 1.0 decades off, too high in 10, and passes). The 43 full layers' densities were 27% off, which misses. On metals the outcome was right for 42 of 43 molecules that react on heating, and 18 of 27 that leave whole, which misses. Another 5 of its slowest cases hadn't ended. No rate was checked for a precursor of Mo, Ru or Hf, on a native oxide, or for any precursor on a layer. The SiOCH slab may not be in its lowest form. ", "definitions": "Energies are electronic ones, in eV, with no zero-point term. A binding energy, a top and a reaction energy count from the surface and the molecule apart, and are negative where they lie lower. A reaction's top is its highest saddle, or what stands in for one, and its products may lie higher still. Its barrier is that top above the whole molecule's bound state, as it's given. No barrier was searched between that state and the gas or a path's start, so the desorption barrier is taken as the binding's size. A reaction's values are those of the site where its path was followed, and its product may lie lower at another. A table of the fastest reaction's rates takes each method's own fastest at each temperature. But on a layer each reaction's way in from the gas was followed too, and gives the top where it's the harder step. A layer's loss counts from the intact layer, with any co-reactant apart. It's that of one of the better-held molecules, so a weaker one may go sooner, and the last ones later. A method that has no value for it is given r²SCAN+rVV10's in the fates. Those and the uptakes are a freshly dosed layer's, before any co-reactant. A star marks what is bound to the surface, and ·H a molecule or ligand that has taken up a hydrogen.", "rates": {"about": "Rates are by transition-state theory, from each named method's energies on r²SCAN+rVV10's structures, with a value for each temperature. The spread is the range of the methods' logarithms. rev-vdW-DF2 and optB88-vdW are close kin, so their agreement shows little. Gases are ideal, with their translation, rigid rotation, symmetry number and spin. Calculated vibrations are r²SCAN+rVV10's harmonic ones, of the whole molecule and of the surface's light atoms that it engages. A small imaginary one counts as real, and any under 50 cm⁻¹ is raised to that. Estimated vibrations come from a rule of ours, which turns a gas's rigid motions into soft vibrations and is fitted to calculated ones, so their prefactors are only typical ones. On 919 calculated states, most of them outside that fit, it misses the free energy's thermal part by 12% on average (about 13-fold in a rate at 280 °C), and by far more with bulky ligands, so it's shifted to match a like calculated state where there is one. For a bulky precursor that is bonded or reacting on an insulator's layer, that shift instead comes from fits of ours to how tightly its structure is held, made on about 4,000 calculated states. With each face left out in turn, they miss those states' thermal part by 5% on average (about threefold in a rate at 250 °C). They're less sure in the most crowded states, and at a top that is no saddle. On a conductor's layer the same fits are used, and are less sure, since they were made on insulators. They're corrected there by half of their mean miss on the clean face, for that precursor or else for others. Every site is taken to cover 0.2 nm², to match the calculated one, to ignore its neighbours and to trap each molecule that strikes it while it's empty. Desorption follows from that by detailed balance. “At once” marks a constant over kT/h, about 10¹³ s⁻¹, where this theory fails and no spread is given. A reaction's rate is how fast an unreacted site is converted for good, if that were its only reaction. A product can fall back until its by-product leaves, or until a further step uses it up, which is assumed to take a second. Only the time that a site spends unreacted is counted, so a rate can exceed that step's. A layer's group that leaves as a molecule counts as lost only once it's in the gas. An H atom that splits off an arriving molecule on a metal is assumed not to return. The rate includes the wait for a molecule, so it can't exceed the collisions, and methods that all reach that limit may still differ on the barrier. Tunnelling, other conformers and a weakly bound molecule's free gliding are left out, so the spread isn't the whole error. These are single steps on an ideal face, and not rates of growth.", "celsius": [150, 250, 350], "pressures_Pa": {"precursor": 10, "inhibitor": 100, "co-reactant": 100}}, "surfaces": {"Mo(110)": {"is": "bare Mo(110)", "work_function_eV": {"r²SCAN+rVV10": 4.74}}, "SiOCH": {"is": "methylated amorphous SiO₂ (a model of SiOCH), with 2.8 Si–CH₃ and 1.4 OH per nm²", "note": "This is one patch of 1.5 nm² of one glass, whose sites differ from each other and from other patches'. It has strained small rings, and hollows about 5 Å deep. Its methyls are all on top, where a real low-k film also has them inside, and often pores.", "slab's_band_edges_from_the_vacuum_eV": {"r²SCAN+rVV10": {"highest_filled": -7.73, "lowest_empty": -1.43}, "HSE06-D3(BJ)": {"highest_filled": -8.57, "lowest_empty": -1.24}}}}, "precursor_on_the_clean_surfaces": {"SiOCH": {"cell": "1.45 nm², 109 atoms before the gas, 1×1 k-points and 540 eV", "whole_molecule": {"held_by": "no bond or hydrogen bond, going by distances", "shortest_distances_Å": {"its C to the face's H": 2.1}, "bader_charge_of_the_bound_molecule_e": 0.03, "binding_energy_eV": {"r²SCAN+rVV10": -0.84, "rev-vdW-DF2": -0.77, "optB88-vdW": -1.1, "HSE06-D3(BJ)": -0.97, "ωB97M-V": -0.9, "spread": "0.33 eV (39%)"}, "vibrations": "calculated", "desorption": {"log10_prefactor_per_second_at_250_C": 17.3, "log10_rate_constant_per_second": {"r²SCAN+rVV10": [8.6, 10.3, 11.4], "rev-vdW-DF2": [9.3, 10.9, 11.9], "optB88-vdW": [5.5, 7.8, 9.3], "HSE06-D3(BJ)": [7.0, 9.0, 10.3], "ωB97M-V": [7.8, 9.6, 10.8], "spread": [3.8, 3.1, 2.6]}}}, "fastest_reaction_by_r²SCAN+rVV10_at_250_C": {"equation": "O–H* + Ru(EtCp)₂ → O–Ru(EtCp)* + EtCpH", "doubts": ["Some of these results are doubtful; see the notes after them."], "sort": "exchange of its EtCp with the face's O–H", "lengths_at_its_top_Å": {"O–H, parting": 1.24, "H–C, forming": 1.35, "Ru–O, forming": 2.17}, "reaction_energy_with_the_by_product_in_the_gas_eV": {"r²SCAN+rVV10": 1.98, "rev-vdW-DF2": 1.89, "optB88-vdW": 1.57, "HSE06-D3(BJ)": 1.96, "ωB97M-V": 2.02, "spread": "0.45 eV (23%)"}, "desorption_barrier_of_the_by_product_eV": {"r²SCAN+rVV10": 1.73, "rev-vdW-DF2": 1.62, "optB88-vdW": 1.71, "HSE06-D3(BJ)": 1.57, "ωB97M-V": 1.57, "spread": "0.16 eV (9%)"}, "vibrations": "calculated", "log10_prefactor_per_second_at_250_C": 12.2, "notes_on_the_results": {"doubts": ["A stretch of its way has no located saddle, and a higher one may lie there."]}}, "log10_rate_of_the_fastest_reaction_per_site_per_second": {"r²SCAN+rVV10": [-18.6, -14.5, -11.5], "rev-vdW-DF2": [-17.8, -13.6, -10.9], "optB88-vdW": [-13.9, -10.6, -8.3], "HSE06-D3(BJ)": [-18.7, -14.3, -11.4], "ωB97M-V": [-19.5, -15.1, -12.5], "spread": [5.6, 4.5, 4.2]}}}, "inhibitor_on_the_clean_surfaces": {"Mo(110)": {"cell": "1.12 nm², 64 atoms before the gas, 3×3 k-points and 540 eV", "doubts": ["Some of these results are doubtful; see the notes after them."], "whole_molecule": {"held_by": "2 bonds between its Si and the face's Mo and 4 bonds between its O and the face's Mo", "shortest_distances_Å": {"its Si to the face's Mo": 2.6, "its O to the face's Mo": 2.15}, "its_most_stretched_bond": "Si–O, by 22%", "bader_charge_of_the_bound_molecule_e": -0.93, "binding_energy_eV": {"r²SCAN+rVV10": -2.03, "rev-vdW-DF2": -1.76, "optB88-vdW": -1.78, "spread": "0.27 eV (13%)"}, "vibrations": "calculated", "desorption": {"log10_prefactor_per_second_at_250_C": 21.5, "log10_rate_constant_per_second": {"r²SCAN+rVV10": [-2.1, 2.4, 5.5], "rev-vdW-DF2": [1.1, 5.0, 7.6], "optB88-vdW": [0.9, 4.8, 7.5], "spread": [3.2, 2.6, 2.1]}}}, "fastest_reaction_by_r²SCAN+rVV10_at_250_C": {"equation": "Si(nPr)(OMe)₃ → Si(nPr)(OMe)₂* + OMe*", "doubts": ["Some of these results are doubtful; see the notes after them."], "sort": "scission of its Si–OMe bond", "lengths_at_its_top_Å": {"Si–O, parting": 2.57}, "bader_charge_of_the_gas's_atoms_at_its_end_e": -1.19, "barrier_eV": "Its top lies below the bound state that is given.", "top_eV": {"r²SCAN+rVV10": -2.22, "rev-vdW-DF2": -1.93, "optB88-vdW": -1.97, "spread": "0.29 eV (13%)"}, "reaction_energy_eV": {"r²SCAN+rVV10": -3.01, "rev-vdW-DF2": -2.73, "optB88-vdW": -2.78, "spread": "0.28 eV (9%)"}, "vibrations": "calculated", "notes_on_the_results": {"doubts": ["Another proposed path, which might be lower, came to nothing in DFT.", "Its reaction energy is that of a lower form of the product, to which no way was calculated."]}}, "log10_rate_of_the_fastest_reaction_per_site_per_second": {"r²SCAN+rVV10": [5.3, 5.3, 5.2], "rev-vdW-DF2": [5.3, 5.3, 5.2], "optB88-vdW": [5.3, 5.3, 5.2], "spread": [0.0, 0.0, 0.0]}, "other_reactions": [{"equation": "Si(nPr)(OMe)₃ → SiC₅H₁₃O₂* + CH₂O* + H*, in which further bonds part too", "doubts": ["Some of these results are doubtful; see the notes after them."], "r²SCAN+rVV10": {"reaction_energy_eV": -3.41}, "notes_on_the_results": {"doubts": ["Bonds other than its own changed too, and the energies include that.", "Its reaction energy is that of a lower form of the product, to which no way was calculated."]}}], "notes_on_the_results": {"doubts": ["The bound molecule has a bond far longer than in the gas (Si–O, by 22%), so it's only loosely called whole."]}}, "SiOCH": {"cell": "1.45 nm², 109 atoms before the gas, 1×1 k-points and 540 eV", "whole_molecule": {"held_by": "1 hydrogen bond between its O and the face's H", "shortest_distances_Å": {"its O to the face's H": 1.65}, "bader_charge_of_the_bound_molecule_e": 0.04, "binding_energy_eV": {"r²SCAN+rVV10": -1.0, "rev-vdW-DF2": -0.93, "optB88-vdW": -1.26, "HSE06-D3(BJ)": -1.11, "ωB97M-V": -1.05, "spread": "0.33 eV (33%)"}, "vibrations": "calculated", "desorption": {"log10_prefactor_per_second_at_250_C": 19.6, "log10_rate_constant_per_second": {"r²SCAN+rVV10": [9.0, 11.0, 12.4], "rev-vdW-DF2": [9.8, 11.7, 12.9], "optB88-vdW": [5.8, 8.5, 10.3], "HSE06-D3(BJ)": [7.6, 9.9, 11.5], "ωB97M-V": [8.3, 10.5, 12.0], "spread": [4.0, 3.2, 2.6]}}}, "fastest_reaction_by_r²SCAN+rVV10_at_250_C": {"equation": "O–H* + Si(nPr)(OMe)₃ → O–Si(nPr)(OMe)₂* + MeOH", "doubts": ["Some of these results are doubtful; see the notes after them."], "sort": "exchange of its OMe with the face's O–H", "lengths_at_its_top_Å": {"O–H, parting": 1.46, "Si–O, parting": 1.82, "H–O, forming": 1.04, "Si–O, forming": 2.11}, "barrier_eV": {"r²SCAN+rVV10": 1.19, "rev-vdW-DF2": 1.17, "optB88-vdW": 1.21, "HSE06-D3(BJ)": 1.28, "ωB97M-V": 1.19, "spread": "0.11 eV (9%)"}, "top_eV": {"r²SCAN+rVV10": 0.19, "rev-vdW-DF2": 0.24, "optB88-vdW": -0.05, "HSE06-D3(BJ)": 0.17, "ωB97M-V": 0.14, "spread": "0.29 eV (153%)"}, "reaction_energy_with_the_by_product_in_the_gas_eV": {"r²SCAN+rVV10": -0.67, "rev-vdW-DF2": -0.62, "optB88-vdW": -0.88, "HSE06-D3(BJ)": -0.86, "ωB97M-V": -0.77, "spread": "0.26 eV (39%)"}, "desorption_barrier_of_the_by_product_eV": {"r²SCAN+rVV10": 0.34, "rev-vdW-DF2": 0.3, "optB88-vdW": 0.4, "HSE06-D3(BJ)": 0.33, "ωB97M-V": 0.34, "spread": "0.10 eV (29%)"}, "vibrations": "calculated", "log10_prefactor_per_second_at_250_C": 10.7, "notes_on_the_results": {"doubts": ["One of its bonds parts where no saddle was located, so its saddle is that of another stage."]}}, "log10_rate_of_the_fastest_reaction_per_site_per_second": {"r²SCAN+rVV10": [-6.9, -6.3, -5.9], "rev-vdW-DF2": [-7.5, -6.8, -6.3], "optB88-vdW": [-4.1, -4.0, -4.0], "HSE06-D3(BJ)": [-6.7, -6.1, -5.8], "ωB97M-V": [-6.3, -5.8, -5.5], "spread": [3.4, 2.8, 2.3]}}}, "inhibitor_layers": {"Mo(110)": {"form": "a layer of SiC₅H₁₃O₂ and CH₂O from Si(nPr)(OMe)₃, held by Si–Mo and O–Mo bonds (Si(nPr)(OMe)₃ → SiC₅H₁₃O₂* + CH₂O* + ½ H₂)", "doubts": ["Some of these results are doubtful; see the notes after them."], "molecules_in_the_cell": 3, "molecules_per_nm2": 2.0, "height_Å": 6.0, "bonds_to_the_face_of_its_largest_fragment": {"Si–Mo": {"for_each_molecule": 1.0, "mean_Å": 2.5}, "O–Mo": {"for_each_molecule": 1.7, "mean_Å": 2.25}}, "share_of_the_face_hidden_from_above": 0.97, "widest_opening_from_above_Å": 0.8, "widest_opening_with_one_missing_Å": 4.0, "energy_of_adding_the_first_eV": {"r²SCAN+rVV10": -2.9, "rev-vdW-DF2": -2.66, "optB88-vdW": -2.62, "spread": "0.28 eV (10%)"}, "loss_by_heat": {"equation": "C₅H₁₃O₂Si* → C₃H₇* + C₂H₆O₂Si*", "doubts": ["Some of these results are doubtful; see the notes after them."], "top_eV": {"r²SCAN+rVV10": 0.88, "rev-vdW-DF2": 0.86, "optB88-vdW": 0.97, "spread": "0.11 eV (12%)"}, "reaction_energy_eV": {"r²SCAN+rVV10": 0.28, "rev-vdW-DF2": 0.32, "optB88-vdW": 0.47, "spread": "0.19 eV (68%)"}, "vibrations": "calculated and estimated", "log10_rate_of_crossing_its_top_per_molecule_per_second": {"r²SCAN+rVV10": [3.3, 5.1, 6.4], "rev-vdW-DF2": [3.5, 5.3, 6.6], "optB88-vdW": [2.2, 4.3, 5.7], "spread": [1.3, 1.0, 0.9]}, "notes_on_the_results": {"doubts": ["By r²SCAN+rVV10 at 250 °C its product mostly falls back, so its rate of crossing is an upper limit on its decomposing by this path.", "A stretch of its way has no located saddle, and a higher one may lie there.", "In C₅H₁₃O₂Si* → C₃H₇* + C₂H₆O₂Si* nothing was followed to the gas. Its products lie where the path ended, which may be far above their lowest places. So the molecule may decompose nearly as fast as it crosses that top.", "Its molecules also rest on the face by a fully bonded N, O or S. Scissions at that atom weren't searched, so the layer may go far sooner than this."]}}, "loss_by_H₂": {"equation": "C₅H₁₃O₂Si* + H₂ → C₅H₁₄O₂Si + H*", "doubts": ["An estimate of a top's vibrations is raised by 0.07 eV at 500 K, which is the median excess of the calculated ones in like losses.", "Some of these results are doubtful; see the notes after them."], "top_eV": {"r²SCAN+rVV10": 0.94, "rev-vdW-DF2": 0.93, "optB88-vdW": 0.92, "spread": "0.02 eV (2%)"}, "reaction_energy_with_the_by_product_in_the_gas_eV": {"r²SCAN+rVV10": 1.07, "rev-vdW-DF2": 1.0, "optB88-vdW": 1.25, "spread": "0.25 eV (23%)"}, "vibrations": "calculated and estimated", "log10_rate_per_molecule_per_second": {"r²SCAN+rVV10": [-9.4, -6.3, -4.6], "rev-vdW-DF2": [-8.6, -6.1, -4.5], "optB88-vdW": [-8.5, -6.0, -4.4], "spread": [0.9, 0.3, 0.2]}, "notes_on_the_results": {"doubts": ["Its top has no imaginary vibration among the atoms that were moved, so it's very flat, or needs more of the face to move.", "Its saddle is very loose, or another motion's.", "A path with a saddle 1.15 eV lower was passed over, for its poorer product or its other stages.", "The layer is crowded, in that its weakest molecule gains 1.0 eV less than a lone one in r²SCAN+rVV10. Any one molecule's loss can relieve that, so a fast loss may only thin the layer."]}}, "notes_on_the_results": {"doubts": ["A lone molecule's first product reacted further as DFT relaxed it, and the layer is of what it became. In a crowded layer that might not happen.", "The program warned of the cell with 4 molecules (density in vacuum)."]}}, "SiOCH": {"form": "a layer of SiC₅H₁₃O₂ from Si(nPr)(OMe)₃, held by Si–O bonds, in place of some of the face's H (Si(nPr)(OMe)₃ + H* → SiC₅H₁₃O₂* + CH₄O)", "doubts": ["Some of these results are doubtful; see the notes after them."], "molecules_in_the_cell": 1, "molecules_per_nm2": 0.7, "height_Å": 3.7, "bonds_to_the_face": {"Si–O": {"for_each_molecule": 1.0, "mean_Å": 1.63}}, "share_of_the_face_hidden_from_above": 0.32, "widest_opening_from_above_Å": 8.2, "face's_protons_left_in_the_cell": {"O–H": 1}, "energy_of_adding_the_first_eV": {"r²SCAN+rVV10": -0.73, "rev-vdW-DF2": -0.69, "optB88-vdW": -0.93, "HSE06-D3(BJ)": -0.88, "ωB97M-V": -0.81, "spread": "0.24 eV (33%)"}, "notes_on_the_results": {"doubts": ["By r²SCAN+rVV10 this form wouldn't be taken up in 100 s at 100 Pa and then stay for a second, between 100 and 300 °C, so the layer may not form.", "The layer that we call full hides 32% of the face, not counting the face's own groups, and has an opening 8.2 Å wide. Molecules in another form might fill that."]}}}, "precursor_on_a_full_layer": {"Mo(110)": {"note": "These take the layer as given, though r²SCAN+rVV10 doesn't show it to stay at 150 or 250 or 350 °C.", "cell": "1.54 nm², with 163 atoms in the slab and its layer, 2×2 k-points and a cutoff of 540 eV", "not_searched": ["The products of scission of its Ru–EtCp bond didn't keep their bonds as DFT relaxed them."], "whole_molecule": {"held_by": "no bond or hydrogen bond, going by distances", "shortest_distances_Å": {"its H to an inhibitor's H": 2.01}, "height_of_its_Ru_above_the_undisturbed_layer's_highest_heavy_atom_Å": 1.4, "bader_charge_of_the_bound_molecule_e": 0.01, "binding_energy_eV": {"r²SCAN+rVV10": -0.79, "rev-vdW-DF2": -0.69, "optB88-vdW": -0.98, "spread": "0.29 eV (37%)"}, "vibrations": "estimated", "desorption": {"log10_prefactor_per_second_at_250_C": 18.2, "log10_rate_constant_per_second": {"r²SCAN+rVV10": [10.2, 11.8, 12.8], "rev-vdW-DF2": [11.4, 12.7, "at once"], "optB88-vdW": [7.9, 9.9, 11.2], "spread": [3.5, 2.8, null]}}}, "fastest_reaction_by_r²SCAN+rVV10_at_250_C": {"equation": "Ru(EtCp)₂ → C₁₄H₁₇Ru* + H*, by C–H scission", "doubts": ["Some of these results are doubtful; see the notes after them."], "sort": "scission of one of its C–H bonds", "lengths_at_its_top_Å": {"C–H, parting": 1.51}, "barrier_eV": {"r²SCAN+rVV10": 1.06, "rev-vdW-DF2": 1.16, "optB88-vdW": 1.26, "spread": "0.20 eV (19%)"}, "top_eV": {"r²SCAN+rVV10": 0.27, "rev-vdW-DF2": 0.47, "optB88-vdW": 0.29, "spread": "0.20 eV (74%)"}, "reaction_energy_eV": {"r²SCAN+rVV10": -0.57, "optB88-vdW": -0.52}, "vibrations": "estimated", "log10_prefactor_per_second_at_250_C": 12.5, "notes_on_the_results": {"doubts": ["By r²SCAN+rVV10 at 250 °C its H could return within a second, so its rate holds only if that H is carried off.", "Its saddle wasn't followed down to the reactants and the products."]}}, "log10_rate_of_the_fastest_reaction_per_site_per_second": {"r²SCAN+rVV10": [-3.1, -2.9, -2.7], "rev-vdW-DF2": [-5.4, -4.8, -4.3], "optB88-vdW": [-3.3, -3.0, -2.8], "spread": [2.3, 1.9, 1.6]}}, "SiOCH": "It wasn't calculated, since this layer isn't shown to stay at any of these temperatures, by any of the methods."}, "precursor_on_a_layer_with_one_molecule_missing": {"Mo(110)": {"note": "These take the layer as given, though r²SCAN+rVV10 doesn't show it to stay at 150 or 250 or 350 °C.", "cell": "1.54 nm², with 138 atoms in the slab and its layer, 2×2 k-points and a cutoff of 540 eV", "not_searched": ["No further reaction was searched, since in the learned potential the precursor reacts freely with the face itself."], "whole_molecule": {"held_by": "bonding of its Ru to the face's Mo, bonding of its H to the face's Mo and bonding of its C to the face's Mo", "shortest_distances_Å": {"its Ru to the face's Mo": 2.63}, "height_of_its_Ru_above_the_undisturbed_layer's_highest_heavy_atom_Å": -3.3, "bader_charge_of_the_bound_molecule_e": -0.87, "binding_energy_eV": {"r²SCAN+rVV10": -1.77, "rev-vdW-DF2": -1.5, "optB88-vdW": -1.78, "spread": "0.28 eV (16%)"}, "vibrations": "estimated", "desorption": {"log10_prefactor_per_second_at_250_C": 17.5, "log10_rate_constant_per_second": {"r²SCAN+rVV10": [-4.5, -0.3, 2.5], "rev-vdW-DF2": [-1.4, 2.2, 4.7], "optB88-vdW": [-4.7, -0.4, 2.4], "spread": [3.3, 2.6, 2.3]}}}, "fastest_reaction_by_r²SCAN+rVV10_at_250_C": {"equation": "Ru(EtCp)₂ → C₁₄H₁₇Ru* + H*, by C–H scission", "sort": "scission of one of its C–H bonds", "lengths_at_its_top_Å": {"C–H, parting": 1.43}, "barrier_eV": {"r²SCAN+rVV10": 0.03, "rev-vdW-DF2": 0.03, "optB88-vdW": 0.05, "spread": "0.02 eV"}, "top_eV": {"r²SCAN+rVV10": -1.73, "rev-vdW-DF2": -1.47, "optB88-vdW": -1.73, "spread": "0.26 eV (15%)"}, "reaction_energy_eV": {"r²SCAN+rVV10": -2.93, "rev-vdW-DF2": -2.58, "optB88-vdW": -2.85, "spread": "0.35 eV (12%)"}, "vibrations": "estimated"}, "log10_rate_of_the_fastest_reaction_per_site_per_second": {"r²SCAN+rVV10": [4.2, 4.1, 4.1], "rev-vdW-DF2": [4.2, 4.1, 4.1], "optB88-vdW": [4.2, 4.1, 4.1], "spread": [0.0, 0.0, 0.0]}}, "SiOCH": "It wasn't calculated, since this layer isn't shown to stay at any of these temperatures, by any of the methods."}, "comparison": {"about": "These are calculated steps on ideal slabs, and no forecast of whether or where a film grows, even where the methods agree. A rule that we built on such steps called 22 of 50 published cases of selective deposition rightly (44%), where always saying “no selectivity” gets 25. What follows comes from the same states as the rates above. The precursor's uptake is how often an empty site gains it for at least a second. Where the bound molecule stays that long, every collision is assumed to count, less any that a calculated saddle before that state turns back. Otherwise it's the collisions times the chance of its likeliest reaction that leaves its central atom there. It has a range where a product can fall back or carry that atom off, or where the whole molecule, if it ignored its neighbours, would fill most sites but leaves within a second, as the further step that uses that state up takes a second or no time. Where r²SCAN+rVV10 has a by-product leave within that second, its calculated exit is the further step, and gives no range. By our own criterion the inhibitor stays where a lone molecule takes the layer's form within 100 s at 100 Pa, and then can't return to the gas within a second. A form that loses an H to a metal, or an acidic one to a bare metallic nitride's N or a metal's adsorbed O (whose hop to the metal is assumed), stays instead unless it's over 0.2 eV uphill in free energy, with that H adsorbed or gone as H₂ at 0.1 Pa, and always where we lack the H's energy. The layer is then taken to be complete, unless heat removes one of its molecules, or takes one over the top of a scission on a metal (other than a β hydrogen's), within a second, which may only thin it, and the precursor then has no rate. Nor has it where a form that wouldn't last crosses such a top, or loses one of two fragments other than H, sooner than it returns to the gas. Otherwise, where no form stays the surface is taken to be clean, though a few molecules may still break there, and where only another form does, whose layer wasn't calculated, the precursor has no rate. A layer is full by our own cut-off on what a further molecule gains, and a missing molecule's site is as it was before the inhibitor came. Further bonds, cross-links and reactions of a molecule's leftover ligands are left out, and only a few sorts of loss were searched. A form that has given off a by-product is assumed not to return, though on a hydroxylated oxide it might, by taking a neighbouring OH's proton.", "the_inhibitor's_fate": {"Mo(110)": {"note": "These leave out a possible way of decomposing, which wasn't searched.", "r²SCAN+rVV10": ["thins or decomposes", "thins or decomposes", "thins or decomposes"], "rev-vdW-DF2": ["thins or decomposes", "thins or decomposes", "thins or decomposes"], "optB88-vdW": ["thins or decomposes", "thins or decomposes", "thins or decomposes"]}, "SiOCH": {"r²SCAN+rVV10": ["reacts too slowly to stay", "reacts too slowly to stay", "reacts too slowly to stay"], "rev-vdW-DF2": ["reacts too slowly to stay", "reacts too slowly to stay", "reacts too slowly to stay"], "optB88-vdW": ["reacts too slowly to stay", "reacts too slowly to stay", "reacts too slowly to stay"], "HSE06-D3(BJ)": ["reacts too slowly to stay", "reacts too slowly to stay", "reacts too slowly to stay"], "ωB97M-V": ["reacts too slowly to stay", "reacts too slowly to stay", "reacts too slowly to stay"]}}, "log10_of_the_precursor's_uptake_on_Mo(110)_over_that_on_SiOCH": {"without the inhibitor": {"r²SCAN+rVV10": ["18.8 to 22.8", 18.6, 15.6], "rev-vdW-DF2": ["19.1 to 22.0", 17.8, 15.0], "optB88-vdW": ["14.4 to 18.1", 14.7, 12.4], "spread": [4.7, 3.9, 3.2]}}, "at_250_C": {"the inhibitor": "By r²SCAN+rVV10, on Mo(110) the inhibitor thins or decomposes, and on SiOCH it reacts too slowly to stay. On Mo(110) heat breaks up a better-held molecule of the layer in very roughly 10^-5 s (C₅H₁₃O₂Si* → C₃H₇* + C₂H₆O₂Si*, +0.3 eV), though its fragments may rejoin. What that leaves can differ from the calculated gap. On Mo(110) the layer is of what a lone molecule went on to become (Si(nPr)(OMe)₃ → SiC₅H₁₃O₂* + CH₂O* + ½ H₂) after scission of one of its C–H bonds, which might not happen in a crowd.", "without the inhibitor": "By r²SCAN+rVV10, on Mo(110) the precursor binds by 3.4 eV and stays, and is assumed to be taken up at every collision, which is an upper limit, as any barrier on its way in is left out. On Mo(110) its bound state already has a bond far longer than in the gas, and so is partly reacted. On SiOCH the precursor is taken up by reacting (O–H* + Ru(EtCp)₂ → O–Ru(EtCp)* + EtCpH), at under 10^-10 s⁻¹. On SiOCH part of that reaction's way has no calculated top, so the rate may be too high. Its calculated uptake is at least tenfold faster on Mo(110) by all 3 methods."}}, "run_times": {"about": "Measured hours of all the calculations that this pair draws on, most of which other records share. A card is a GPU.", "programs": ["dft", "dft", "PET-MAD-S 1.6.0", "dft-python", "simple-dftd3 1.7"], "r²SCAN+rVV10": {"core_hours": 2221.32, "card_hours": 0.8}, "rev-vdW-DF2": {"core_hours": 216.33}, "optB88-vdW": {"core_hours": 211.94}, "HSE06-D3(BJ)": {"core_hours": 1.28, "card_hours": 0.07}, "ωB97M-V": {"core_hours": 0.4, "card_hours": 0.17}, "searches, and other runs": {"core_hours": 469.88, "card_hours": 0.19}}}